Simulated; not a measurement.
{"formula": "NaBaCrH6", "space_group": "F-43m", "property": "altermagnetism and spin splitting", "method": {"name": "r²SCAN", "program": "dft", "known_error": "Its classing of a given order agreed with a second analysis for all 137 antiferromagnets in our tests, so it is as sure as the calculated order and structure."}, "notes": ["The remaining notes are on the crystal's structure and ground state.", "r²SCAN can choose the wrong magnetic order, or give one to a crystal that really has none."], "caution": "The crystal's structure or ground state is in some doubt; see the notes after the results.", "structure": {"cell": {"a": 7.803}, "sites": [["Na", "4a", 0, 0, 0], ["Ba", "4b", 0.5, 0.5, 0.5], ["Cr", "4c", 0.25, 0.25, 0.25], ["H", "24g", 0.0292, 0.25, 0.25]], "relaxed_in": "r²SCAN", "starting_structure": "a calculated one, made by putting other elements into a structure from the Materials Project or the Crystallography Open Database and relaxing it with the learned potential PET-OMat"}, "values": {"is_altermagnet": false, "largest_spin_moment_within_a_sphere_μB": 2.08}, "ground_state": {"method": "r²SCAN", "program": "dft", "energy_above_hull_meV_per_atom": 0, "magnetic_order": "antiferromagnetic"}, "notes_on_the_results": {"notes": ["In the calculated order, spins are opposed in 2/3 of the Cr–Cr pairs at 5.52 Å and in none at 7.80 Å. The real crystal's pattern can be another.", "It isn't an altermagnet, since a translation takes one spin's atoms to the other's, which makes the two spins' bands the same at every k-point. None of the orders that were searched is one.", "The remaining notes are on the crystal's structure and ground state.", "Without a U, the gap in r²SCAN of a compound with moments on an open d shell can be several times too narrow."]}}